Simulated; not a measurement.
{"formula": "Ag2GeTe3", "space_group": "Cmc2_1", "property": "effective masses", "method": {"name": "r²SCAN+rVV10 without spin–orbit coupling or phonons, as the bare bands' conductivity masses, averaged over each edge's carriers at 300 K", "program": "The DFT code and BoltzTraP2 26.3.1", "known_error": "In our tests against HSE06 with spin–orbit coupling, r²SCAN's mean masses were 8% off for the electrons of 12 semiconductors and 13% off for the holes of nine, which were mostly too light."}, "notes": ["A carrier's mass is the harmonic mean over directions.", "The distance to the next band is the least at one k-point, among the states within 0.1 eV of the edge.", "Spin–orbit coupling on its heavy atoms can change the masses markedly.", "Coordinates of k are in the reciprocal axes of the conventional cell.", "The remaining notes are on the crystal's structure and ground state.", "The ground state's two gaps alone don't show whether spin–orbit coupling has inverted the bands.", "r²SCAN+rVV10 puts Cu's and Ag's filled d levels too high, so such a compound's gap is typically 0.6 to 1.1 eV too narrow, and can close.", "With spin–orbit coupling a gap in r²SCAN+rVV10 is usually too narrow, unless the bands are inverted, so it needn't be nearer the real one than the gap without."], "caution": "The crystal's structure or ground state is in some doubt; see the notes after the results.", "structure": {"cell": {"a": 13.237, "b": 7.665, "c": 7.277}, "sites": [["Ag", "8b", 0.1619, 0.1603, 0], ["Ge", "4a", 0, 0.3379, 0.4751], ["Te", "4a", 0, 0.3388, 0.8473], ["Te", "8b", 0.1621, 0.1807, 0.3775]], "relaxed_in": "r²SCAN+rVV10", "starting_structure": "a calculated one from the Alexandria database"}, "values": {"electron_mass_mₑ": 0.11, "electron_masses_by_direction_mₑ": {"along c": 0.068, "along a": 0.13, "along b": 0.18}, "electron_density_of_states_mass_mₑ": 0.096, "effective_density_of_conduction_states_at_300_K_per_cm3": 7.5e+17, "conduction_bottom_at": "Γ", "distance_to_the_next_conduction_band_eV": 0.49, "hole_mass_mₑ": 0.62, "hole_masses_by_direction_mₑ": {"along c": 0.36, "along b": 0.71, "along a": 1.5}, "hole_density_of_states_mass_mₑ": 1.1, "effective_density_of_valence_states_at_300_K_per_cm3": 2.7e+19, "valence_top_at": "near k = (0, 0.07, 0)", "distance_to_the_next_valence_band_eV": 0.0}, "ground_state": {"method": "r²SCAN+rVV10", "program": "dft", "energy_above_hull_meV_per_atom": 19, "magnetic_order": "none"}, "notes_on_the_results": {"notes": ["The remaining notes are on the crystal's structure and ground state.", "Another structure of this formula, one from our own calculations in space group Cc, lies 6 meV per atom below the crystal."]}, "run_times": {"this_property": ["r²SCAN+rVV10 single point with band energies, 6 runs (12 atoms, 72 k-points): from 18 s (bands at 36 k-points) to 52 s (bands at 320 k-points) on 16 vCPUs (AMD EPYC), summing to 4.1 min.", "r²SCAN+rVV10 single point with band energies (12 atoms, 72 k-points, bands at 1 k-point): 20 s on 4 vCPUs (AMD EPYC).", "BoltzTraP2, band interpolation and Boltzmann transport (12 atoms, 6 bands, 622 irreducible k-points): 15 s on 4 vCPUs (AMD EPYC).", "Together these used 68 vCPU-minutes."]}}